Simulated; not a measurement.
{"material": "MoSSe on Mo₀.₅W₀.₅S₂", "family": "stacked monolayers of transition-metal dichalcogenides", "design": {"first": "Mo0.5W0.5S2", "second": "MoSSe"}, "what": "The band offsets of one monolayer on another. The barrier for an electron is the second sheet's conduction edge less the first's, and for a hole the first's valence edge less the second's. Where a sheet's two faces are of different elements, the one named last faces the other sheet. A polar sheet's free structure may be given either way up. No sheet's stability was tested. Structures are Cartesian, in Å.", "method": "Each free sheet is relaxed in r²SCAN+rVV10 within its structure type, after a rough relaxation in PBEsol. Its band edges against the vacuum are HSE06's, with r²SCAN's shift by spin–orbit coupling. A slightly strained common cell, relaxed in r²SCAN+rVV10, adds the dipole that joining makes. It stands for a twisted or incommensurate stack, on which the spacing and binding depend. The sheets' mixing of states and screening of each other are left out, as are excitons, and an alloy is one ordered cell. All is in VASP, without spin polarisation.", "check_against_measurements": {"summary": "Five measured barriers for electrons, all between dichalcogenides of Mo, W or Pt, were missed by 0.07 eV on average, and the difference between two that share a sheet by 0.13 eV, against 0.29 for predicting no change. Three are differences of excitons' energies that neglect their binding, so are probably too small (Baranowski 2017, Catanzaro 2023, Zhao 2024), one is converted from a valence offset (Li 2021, with Goryca 2019's gaps), and the only one from tunnelling spectra was missed by 0.26 eV (Zhang 2025). No polar sheet, no sheet of Zr, Hf or Pd, and no gap or binding energy was checked.", "properties": {"barrier for electrons": {"bar": "missed, with only five measured junctions and four independent changes, where it asks for six of each (their error in a change was 0.13 eV, against 0.29 for predicting none)", "least_change_taken_as_resolved": "0.3 eV"}}, "failed": {"barrier for holes": "an error in a change of 1.12 eV, against a bar of 0.35 and 1.07 for predicting no change, mostly through three doubtful measurements among nine"}}, "first": {"name": "Mo0.5W0.5S2", "formula": "MoWS4", "structure_type": "trigonal prisms, with the metals ordered in a 2×2 cell", "edges_against_the_facing_vacuum_eV": {"r2SCAN": {"valence": -6.015, "conduction": -4.175}, "HSE06": {"valence": -6.237, "conduction": -4.026}, "HSE06_with_spin_orbit_shift": {"valence": -6.098, "conduction": -4.047}}, "edges_in_this_cell's_zone": ["K", "K"], "gap_eV": 2.051, "least_direct_gap_eV": 2.051, "vacuum_rise_from_far_to_facing_side_eV": 0.0, "before_relaxing": {"symbols": ["S", "Mo", "S", "S", "Mo", "S", "S", "W", "S", "S", "W", "S"], "cell": [[6.3142, 0.0, 0.0], [-3.1571, 5.468258, 0.0], [0.0, 0.0, 17.153204]], "positions": [[-0.0, 1.822753, 7.0], [0.0, 0.0, 8.576602], [-0.0, 1.822753, 10.153204], [-1.57855, 4.556881, 7.0], [-1.57855, 2.734129, 8.576602], [-1.57855, 4.556881, 10.153204], [3.1571, 1.822753, 7.0], [3.1571, 0.0, 8.576602], [3.1571, 1.822753, 10.153204], [1.57855, 4.556881, 7.0], [1.57855, 2.734129, 8.576602], [1.57855, 4.556881, 10.153204]]}, "relaxed": {"symbols": ["S", "Mo", "S", "S", "Mo", "S", "S", "W", "S", "S", "W", "S"], "cell": [[6.349885, 0.000298, 0.0], [-3.174685, 5.498715, 0.0], [0.0, 0.0, 17.119215]], "positions": [[0.002468, 1.83433, 7.0], [0.004849, 0.0028, 8.559608], [0.002468, 1.83433, 10.119215], [-1.584874, 4.583688, 7.0], [-1.582493, 2.752157, 8.559608], [-1.584874, 4.583688, 10.119215], [3.172849, 1.831845, 7.001734], [-0.004997, 5.49583, 8.559608], [3.172849, 1.831845, 10.117481], [1.585507, 4.581203, 7.001734], [1.582345, 2.746472, 8.559608], [1.585507, 4.581203, 10.117481]]}}, "second": {"name": "MoSSe", "formula": "MoSeS", "structure_type": "trigonal prisms, like MoS₂", "edges_against_the_facing_vacuum_eV": {"r2SCAN": {"valence": -5.475, "conduction": -3.816}, "HSE06": {"valence": -5.696, "conduction": -3.662}, "HSE06_with_spin_orbit_shift": {"valence": -5.606, "conduction": -3.668}}, "edges_in_this_cell's_zone": ["K", "K"], "gap_eV": 1.938, "least_direct_gap_eV": 1.938, "vacuum_rise_from_far_to_facing_side_eV": -0.748, "before_relaxing": {"symbols": ["S", "Mo", "Se"], "cell": [[3.1571, 0.0, 0.0], [-1.57855, 2.734129, 0.0], [0.0, 0.0, 17.374148]], "positions": [[-0.0, 1.822753, 7.0], [0.0, 0.0, 8.576602], [-0.0, 1.822753, 10.374148]]}, "relaxed": {"symbols": ["S", "Mo", "Se"], "cell": [[3.239897, 0.0, 0.0], [-1.619949, 2.805833, 0.0], [0.0, 0.0, 17.215508]], "positions": [[-0.0, 1.870555, 7.0], [-0.0, 0.0, 8.522285], [-0.0, 1.870555, 10.215508]]}}, "alignment": "type II, with electrons in Mo₀.₅W₀.₅S₂ and holes in MoSSe, 1.60 eV apart", "barriers_from_first_into_second_eV": {"electron": 0.338, "hole": -0.451}, "stack": {"principal_strains": [[0.0011, 0.001], [-0.001, -0.0011]], "spacing_A": 3.488, "rigid_binding_meV_per_A2": 17.75, "rise_of_second_sheet_by_the_dipole_eV": -0.041, "before_relaxing": {"symbols": ["S", "Mo", "S", "S", "Mo", "S", "S", "W", "S", "S", "W", "S", "S", "Mo", "S", "S", "Mo", "S", "S", "W", "S", "S", "W", "S", "S", "Mo", "S", "S", "Mo", "S", "S", "W", "S", "S", "W", "S", "S", "Mo", "S", "S", "Mo", "S", "S", "W", "S", "S", "W", "S", "S", "Mo", "S", "S", "Mo", "S", "S", "W", "S", "S", "W", "S", "S", "Mo", "S", "S", "Mo", "S", "S", "W", "S", "S", "W", "S", "S", "Mo", "S", "S", "Mo", "S", "S", "W", "S", "S", "W", "S", "S", "Mo", "Se", "S", "Mo", "Se", "S", "Mo", "Se", "S", "Mo", "Se", "S", "Mo", "Se", "S", "Mo", "Se", "S", "Mo", "Se", "S", "Mo", "Se", "S", "Mo", "Se", "S", "Mo", "Se", "S", "Mo", "Se", "S", "Mo", "Se", "S", "Mo", "Se", "S", "Mo", "Se", "S", "Mo", "Se", "S", "Mo", "Se", "S", "Mo", "Se", "S", "Mo", "Se", "S", "Mo", "Se", "S", "Mo", "Se", "S", "Mo", "Se", "S", "Mo", "Se", "S", "Mo", "Se", "S", "Mo", "Se", "S", "Mo", "Se", "S", "Mo", "Se", "S", "Mo", "Se"], "cell": [[16.817032, 0.0, 0.0], [-8.40803, 14.564596, 0.0], [0.0, 0.0, 23.673723]], "positions": [[-1.201748, 11.094233, 7.0], [-2.403851, 12.478643, 8.559608], [-1.201748, 11.094233, 10.119215], [1.801259, 10.053904, 7.0], [0.599155, 11.438315, 8.559608], [1.801259, 10.053904, 10.119215], [-3.602525, 9.018559, 7.001734], [1.203482, 8.328365, 8.559608], [-3.602525, 9.018559, 10.117481], [-0.599518, 7.97823, 7.001734], [-1.799525, 9.368694, 8.559608], [-0.599518, 7.97823, 10.117481], [4.804266, 9.013577, 7.0], [3.602162, 10.397986, 8.559608], [4.804266, 9.013577, 10.119215], [7.807272, 7.973248, 7.0], [6.605168, 9.357658, 8.559608], [7.807272, 7.973248, 10.119215], [2.403489, 6.937902, 7.001734], [7.209496, 6.247709, 8.559608], [2.403489, 6.937902, 10.117481], [5.406495, 5.897573, 7.001734], [4.206489, 7.288038, 8.559608], [5.406495, 5.897573, 10.117481], [10.810279, 6.93292, 7.0], [9.608176, 8.31733, 8.559608], [10.810279, 6.93292, 10.119215], [-3.003746, 5.892591, 7.0], [12.611182, 7.277002, 8.559608], [-3.003746, 5.892591, 10.119215], [8.409502, 4.857246, 7.001734], [13.215509, 4.167052, 8.559608], [8.409502, 4.857246, 10.117481], [11.412509, 3.816917, 7.001734], [10.212502, 5.207381, 8.559608], [11.412509, 3.816917, 10.117481], [-0.000739, 4.852264, 7.0], [-1.202843, 6.236673, 8.559608], [-0.000739, 4.852264, 10.119215], [3.002267, 3.811935, 7.0], [1.800163, 5.196345, 8.559608], [3.002267, 3.811935, 10.119215], [14.415516, 2.776589, 7.001734], [2.40449, 2.086396, 8.559608], [14.415516, 2.776589, 10.117481], [0.60149, 1.73626, 7.001734], [-0.598516, 3.126725, 8.559608], [0.60149, 1.73626, 10.117481], [6.005274, 2.771607, 7.0], [4.803171, 4.156017, 8.559608], [6.005274, 2.771607, 10.119215], [9.008281, 1.731278, 7.0], [7.806177, 3.115688, 8.559608], [9.008281, 1.731278, 10.119215], [3.604497, 0.695933, 7.001734], [8.410504, 0.005739, 8.559608], [3.604497, 0.695933, 10.117481], [-1.800526, 14.2202, 7.001734], [5.407497, 1.046068, 8.559608], [-1.800526, 14.2202, 10.117481], [12.011287, 0.69095, 7.0], [10.809184, 2.07536, 8.559608], [12.011287, 0.69095, 10.119215], [6.606264, 14.215217, 7.0], [13.81219, 1.035032, 8.559608], [6.606264, 14.215217, 10.119215], [1.20248, 13.179872, 7.001734], [6.008487, 12.489679, 8.559608], [1.20248, 13.179872, 10.117481], [4.205487, 12.139543, 7.001734], [3.005481, 13.530008, 8.559608], [4.205487, 12.139543, 10.117481], [-7.207761, 13.17489, 7.0], [8.407167, 14.5593, 8.559608], [-7.207761, 13.17489, 10.119215], [-4.204754, 12.134561, 7.0], [-5.406859, 13.518971, 8.559608], [-4.204754, 12.134561, 10.119215], [7.208494, 11.099216, 7.001734], [-4.802531, 10.409022, 8.559608], [7.208494, 11.099216, 10.117481], [10.2115, 10.058887, 7.001734], [9.011494, 11.449351, 8.559608], [10.2115, 10.058887, 10.117481], [13.389914, 0.17, 16.673723], [14.324247, 1.788288, 15.151438], [13.389914, 0.17, 13.458215], [10.587237, 5.024866, 16.673723], [11.52157, 6.643154, 15.151438], [10.587237, 5.024866, 13.458215], [10.587129, 1.788289, 16.673723], [11.521463, 3.406577, 15.151438], [10.587129, 1.788289, 13.458215], [2.178991, 13.116308, 16.673723], [11.521355, 0.17, 15.151438], [2.178991, 13.116308, 13.458215], [7.78456, 9.879731, 16.673723], [8.718894, 11.498019, 15.151438], [7.78456, 9.879731, 13.458215], [7.784452, 6.643154, 16.673723], [8.718786, 8.261442, 15.151438], [7.784452, 6.643154, 13.458215], [7.784344, 3.406577, 16.673723], [8.718678, 5.024865, 15.151438], [7.784344, 3.406577, 13.458215], [7.784236, 0.17, 16.673723], [8.71857, 1.788288, 15.151438], [7.784236, 0.17, 13.458215], [4.981775, 11.498019, 16.673723], [5.916109, 13.116307, 15.151438], [4.981775, 11.498019, 13.458215], [4.981668, 8.261443, 16.673723], [5.916001, 9.879731, 15.151438], [4.981668, 8.261443, 13.458215], [4.98156, 5.024866, 16.673723], [5.915893, 6.643154, 15.151438], [4.98156, 5.024866, 13.458215], [4.981452, 1.788289, 16.673723], [5.915785, 3.406577, 15.151438], [4.981452, 1.788289, 13.458215], [-3.426686, 13.116308, 16.673723], [5.915677, 0.17, 15.151438], [-3.426686, 13.116308, 13.458215], [2.178883, 9.879731, 16.673723], [3.113217, 11.498019, 15.151438], [2.178883, 9.879731, 13.458215], [2.178775, 6.643154, 16.673723], [3.113109, 8.261442, 15.151438], [2.178775, 6.643154, 13.458215], [2.178667, 3.406577, 16.673723], [3.113001, 5.024865, 15.151438], [2.178667, 3.406577, 13.458215], [2.178559, 0.17, 16.673723], [3.112893, 1.788288, 15.151438], [2.178559, 0.17, 13.458215], [-0.623902, 11.498019, 16.673723], [0.310432, 13.116307, 15.151438], [-0.623902, 11.498019, 13.458215], [-0.62401, 8.261443, 16.673723], [0.310324, 9.879731, 15.151438], [-0.62401, 8.261443, 13.458215], [-0.624118, 5.024866, 16.673723], [0.310216, 6.643154, 15.151438], [-0.624118, 5.024866, 13.458215], [-0.624226, 1.788289, 16.673723], [0.310108, 3.406577, 15.151438], [-0.624226, 1.788289, 13.458215], [7.784668, 13.116308, 16.673723], [0.31, 0.17, 15.151438], [7.784668, 13.116308, 13.458215], [-3.426794, 9.879731, 16.673723], [-2.492461, 11.498019, 15.151438], [-3.426794, 9.879731, 13.458215], [-3.426902, 6.643154, 16.673723], [-2.492569, 8.261442, 15.151438], [-3.426902, 6.643154, 13.458215], [13.390022, 3.406577, 16.673723], [-2.492677, 5.024865, 15.151438], [13.390022, 3.406577, 13.458215], [-6.229579, 11.498019, 16.673723], [-5.295245, 13.116307, 15.151438], [-6.229579, 11.498019, 13.458215], [10.587345, 8.261443, 16.673723], [-5.295353, 9.879731, 15.151438], [10.587345, 8.261443, 13.458215]]}, "relaxed": {"symbols": ["S", "Mo", "S", "S", "Mo", "S", "S", "W", "S", "S", "W", "S", "S", "Mo", "S", "S", "Mo", "S", "S", "W", "S", "S", "W", "S", "S", "Mo", "S", "S", "Mo", "S", "S", "W", "S", "S", "W", "S", "S", "Mo", "S", "S", "Mo", "S", "S", "W", "S", "S", "W", "S", "S", "Mo", "S", "S", "Mo", "S", "S", "W", "S", "S", "W", "S", "S", "Mo", "S", "S", "Mo", "S", "S", "W", "S", "S", "W", "S", "S", "Mo", "S", "S", "Mo", "S", "S", "W", "S", "S", "W", "S", "S", "Mo", "Se", "S", "Mo", "Se", "S", "Mo", "Se", "S", "Mo", "Se", "S", "Mo", "Se", "S", "Mo", "Se", "S", "Mo", "Se", "S", "Mo", "Se", "S", "Mo", "Se", "S", "Mo", "Se", "S", "Mo", "Se", "S", "Mo", "Se", "S", "Mo", "Se", "S", "Mo", "Se", "S", "Mo", "Se", "S", "Mo", "Se", "S", "Mo", "Se", "S", "Mo", "Se", "S", "Mo", "Se", "S", "Mo", "Se", "S", "Mo", "Se", "S", "Mo", "Se", "S", "Mo", "Se", "S", "Mo", "Se", "S", "Mo", "Se", "S", "Mo", "Se", "S", "Mo", "Se"], "cell": [[16.817032, 0.0, 0.0], [-8.40803, 14.564596, 0.0], [0.0, 0.0, 23.824128]], "positions": [[-1.201524, 11.093692, 7.000184], [-2.404862, 12.478327, 8.559599], [-1.204298, 11.091831, 10.116078], [1.800582, 10.05376, 7.0], [0.59788, 11.438591, 8.558428], [1.798448, 10.055754, 10.114169], [-3.602963, 9.017904, 7.001802], [1.203805, 8.328419, 8.557447], [-3.604116, 9.015323, 10.115032], [-0.599444, 7.978764, 7.001661], [-1.800564, 9.367916, 8.558359], [-0.598498, 7.97685, 10.111234], [4.803951, 9.013255, 7.000106], [3.601482, 10.398706, 8.558615], [4.802449, 9.01607, 10.116334], [7.807589, 7.974047, 7.000617], [6.6053, 9.35819, 8.55988], [7.808704, 7.974588, 10.11998], [2.404137, 6.93818, 7.001655], [7.210099, 6.248796, 8.559831], [2.405379, 6.938652, 10.111615], [5.406029, 5.898306, 7.001899], [4.20711, 7.289303, 8.558199], [5.40837, 5.901188, 10.116319], [10.810881, 6.933198, 7.000584], [9.608622, 8.317146, 8.560408], [10.811738, 6.930186, 10.120156], [-3.004201, 5.893238, 7.000327], [12.611322, 7.276009, 8.559314], [-3.002214, 5.89089, 10.117438], [8.409505, 4.857496, 7.002512], [13.215426, 4.166444, 8.55978], [8.410364, 4.858024, 10.12038], [11.413016, 3.816281, 7.002328], [10.213223, 5.206831, 8.560021], [11.412631, 3.814594, 10.119135], [-0.000803, 4.8521, 7.000437], [-1.202391, 6.23574, 8.558235], [0.001753, 4.851525, 10.11629], [3.00259, 3.811398, 7.000373], [1.800918, 5.196112, 8.558354], [3.004469, 3.81242, 10.11747], [14.414875, 2.776524, 7.002183], [2.404537, 2.086397, 8.560056], [14.415688, 2.776342, 10.11706], [0.601088, 1.735558, 7.002035], [-0.598185, 3.125761, 8.559448], [0.602247, 1.736169, 10.117234], [6.004581, 2.771469, 7.000663], [4.803694, 4.156807, 8.55963], [6.00558, 2.773722, 10.120739], [9.007915, 1.730905, 7.000695], [7.805943, 3.116105, 8.560469], [9.006171, 1.731568, 10.121485], [3.604524, 0.696501, 7.00244], [8.409482, 0.006318, 8.559705], [3.606328, 0.696755, 10.118329], [-1.800002, 14.220453, 7.002327], [5.407713, 1.04646, 8.560561], [-1.801102, 14.21954, 10.117947], [12.011567, 0.691618, 7.000682], [10.80865, 2.074898, 8.5605], [12.010666, 0.691498, 10.120759], [6.606881, 14.215429, 7.000615], [13.812122, 1.034473, 8.560411], [6.606552, 14.214935, 10.120254], [1.201912, 13.18051, 7.001926], [6.008632, 12.489845, 8.559824], [1.199896, 13.181441, 10.116161], [4.205467, 12.139762, 7.002201], [3.004514, 13.530784, 8.55958], [4.203151, 12.141429, 10.11646], [-7.20828, 13.175582, 7.000701], [8.407231, 14.559133, 8.560537], [-7.207481, 13.175939, 10.120662], [-4.204953, 12.134455, 7.000825], [-5.40704, 13.518994, 8.560672], [-4.205652, 12.133223, 10.120584], [7.20902, 11.098687, 7.002241], [-4.802977, 10.408303, 8.559935], [7.207476, 11.099441, 10.117608], [10.210817, 10.058968, 7.002311], [9.011264, 11.449897, 8.560644], [10.210308, 10.058597, 10.118066], [13.390124, 0.169898, 16.8236], [14.323907, 1.78863, 15.300269], [13.390175, 0.170201, 13.604055], [10.587295, 5.024822, 16.823539], [11.520744, 6.643735, 15.30059], [10.586265, 5.025504, 13.603285], [10.587289, 1.788185, 16.823519], [11.521088, 3.407034, 15.300253], [10.587714, 1.788893, 13.603022], [2.179216, 13.116208, 16.823768], [11.522002, 0.170371, 15.300409], [2.181743, 13.116584, 13.606029], [7.784677, 9.879664, 16.823645], [8.718888, 11.497938, 15.299801], [7.785335, 9.878046, 13.604657], [7.784514, 6.643067, 16.823596], [8.718427, 8.261179, 15.300187], [7.784374, 6.64111, 13.604053], [7.784413, 3.406435, 16.823513], [8.718315, 5.024529, 15.300183], [7.784619, 3.405666, 13.602956], [7.784345, 0.169861, 16.823602], [8.718957, 1.788303, 15.30019], [7.786464, 0.170787, 13.604123], [4.98199, 11.497928, 16.823784], [5.916541, 13.116305, 15.300165], [4.983649, 11.496403, 13.606227], [4.981795, 8.261314, 16.823881], [5.916354, 9.879139, 15.300762], [4.982468, 8.25829, 13.607421], [4.981621, 5.024647, 16.823776], [5.915734, 6.642034, 15.300972], [4.981022, 5.022123, 13.606044], [4.981487, 1.78808, 16.823592], [5.915677, 3.405688, 15.300425], [4.981693, 1.787648, 13.604047], [-3.426632, 13.116195, 16.823676], [5.916109, 0.169914, 15.300269], [-3.425028, 13.117749, 13.604933], [2.179058, 9.879637, 16.824082], [3.114196, 11.498022, 15.301409], [2.180971, 9.878845, 13.609689], [2.178859, 6.642976, 16.824102], [3.11333, 8.260746, 15.302172], [2.177915, 6.641569, 13.610029], [2.178708, 3.406346, 16.823806], [3.11254, 5.02382, 15.301531], [2.176681, 3.405504, 13.606568], [2.178624, 0.169829, 16.823618], [3.112586, 1.787658, 15.300324], [2.178138, 0.170116, 13.604214], [-0.623777, 11.49795, 16.823938], [0.311447, 13.11672, 15.301055], [-0.62116, 11.499683, 13.607993], [-0.623953, 8.261378, 16.824128], [0.31081, 9.880129, 15.3023], [-0.623964, 8.263006, 13.610334], [-0.624067, 5.02474, 16.823959], [0.30962, 6.643137, 15.302337], [-0.626852, 5.025734, 13.608369], [-0.624121, 1.78812, 16.823686], [0.309291, 3.406362, 15.301059], [-0.626221, 1.788679, 13.605013], [7.78481, 13.116208, 16.823575], [0.309767, 0.169898, 15.299861], [7.784891, 13.11574, 13.603917], [-3.426763, 9.879716, 16.823831], [-2.492092, 11.498686, 15.301048], [-3.425896, 9.882169, 13.606908], [-3.426884, 6.643147, 16.823838], [-2.493105, 8.262268, 15.301709], [-3.428567, 6.645398, 13.606815], [13.390131, 3.406483, 16.823652], [-2.49368, 5.025483, 15.301276], [13.388088, 3.408048, 13.604627], [-6.229529, 11.49797, 16.82359], [-5.295217, 13.116422, 15.299914], [-6.228967, 11.498781, 13.60408], [10.587368, 8.26143, 16.82364], [-5.295705, 9.880259, 15.300341], [10.587055, 8.262062, 13.604443]]}}, "run_times": ["r²SCAN+rVV10 relaxation of a free sheet in VASP, on 5×5 k-points (12 atoms): 887 s on 16 vCPUs (AMD EPYC).", "r²SCAN and HSE06 bands of a free sheet in VASP, on 6×6 k-points (12 atoms): 373 s on 60 vCPUs (Intel Xeon).", "r²SCAN bands of a free sheet with spin–orbit coupling in VASP, on 6×6 k-points (12 atoms): 262 s on 60 vCPUs (Intel Xeon).", "r²SCAN+rVV10 relaxation of a free sheet in VASP, on 10×10 k-points (3 atoms): 259 s on 16 vCPUs (AMD EPYC).", "r²SCAN and HSE06 bands of a free sheet in VASP, on 18×18 k-points (3 atoms): 279 s on 16 vCPUs (Intel Xeon).", "r²SCAN bands of a free sheet with spin–orbit coupling in VASP, on 36×36 k-points (3 atoms): 435 s on 16 vCPUs (Intel Xeon).", "r²SCAN+rVV10 search for the stack's spacing in VASP, on 2×2 k-points (165 atoms): 15,377 s on 60 vCPUs (Intel Xeon).", "r²SCAN+rVV10 relaxation of the stack in VASP, on 2×2 k-points (165 atoms): 5,311 s on 60 vCPUs (Intel Xeon).", "r²SCAN+rVV10 energy and dipole of the stack in VASP, on 2×2 k-points (165 atoms): 5,002 s on 60 vCPUs (AMD EPYC).", "r²SCAN+rVV10 energy and dipole of the stack's lower sheet in VASP, on 2×2 k-points (84 atoms): 4,266 s on 60 vCPUs (AMD EPYC).", "r²SCAN+rVV10 energy and dipole of the stack's upper sheet in VASP, on 2×2 k-points (81 atoms): 2,738 s on 60 vCPUs (AMD EPYC)."]}